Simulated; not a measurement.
{"formula": "PtAuInTe3", "space_group": "Cmcm", "property": "Bader charges", "method": {"name": "r²SCAN+rVV10, with Bader's analysis of the density", "program": "our DFT code", "known_error": "In our tests on over 100 crystals, our DFT code's and VASP's mean charges of an element differed by 0.01 e in the median, and by about 0.3 e at most, in perchlorates, where our DFT code's match a calculation with all the electrons."}, "notes": ["Sites are numbered by element in the order of the structure's list, and are given only where an element's atoms differ by 0.05 e or more.", "A Bader charge is not an oxidation state: in a salt it's usually smaller, and in an alloy it also counts how the atoms share the space.", "Our own script averages the atoms' charges, and gives any maximum of the density on a bond between two like atoms of a non-metal or metalloid to those atoms.", "Electrons between the atoms, as in an electride, count as an atom's unless the density has a maximum there.", "The values leave out spin–orbit coupling."], "values": {"mean_charges_e": {"Pt": -0.41, "Au": -0.41, "In": 0.74, "Te": 0.03}, "charges_of_unlike_sites_e": {"Te1": -0.12, "Te2": 0.1}, "mean_basin_volumes_Å3": {"Pt": 21.4, "Au": 23.9, "In": 20.9, "Te": 27.8}}, "structure": {"cell": {"a": 4.057, "b": 12.733, "c": 11.588}, "sites": [["Pt", "4a", 0, 0, 0], ["Au", "4c", 0, 0.3419, 0.25], ["In", "4c", 0, 0.6912, 0.25], ["Te", "4c", 0, 0.0142, 0.25], ["Te", "8f", 0, 0.3642, 0.0146]], "relaxed_in": "r²SCAN+rVV10", "starting_structure": "a calculated one from the Open Quantum Materials Database"}, "ground_state": {"method": "r²SCAN+rVV10", "program": "our DFT code", "energy_above_hull_meV_per_atom": 76, "magnetic_order": "none"}, "run_times": {"this_property": ["Our DFT code, r²SCAN+rVV10 single point with Bader charges (12 atoms, 288 k-points): 16 s on 16 vCPUs (Intel Xeon)."]}}